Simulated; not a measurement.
{"material": "amorphous SiO₂/largely crystalline HfO₂ with an oxide layer of 50% Ce and 50% Y", "family": "dipole layers between amorphous silica and largely crystalline hafnia", "design": {"dopant": "Y", "codopant": "Ce", "share": 50}, "added_cations_1e14_per_cm2": {"Ce": 3.63, "Y": 3.63}, "method": "Learned potentials made this structure. NEP89 quenched the two films, and PET-MAD relaxed them, and then, with every mass set to 25 u, melted the middle of the stack at 5000 K, held it at 3200 K for 4.5 ps, cooled it to 1400 K in 9 ps and then to 100 K, and relaxed it. r²SCAN at 500 eV (PAW, Γ point, dipole correction) then relaxed it for up to 12 steps, towards 0.12 eV/Å. Atoms tagged 0 stayed where the potentials put them, and those tagged 2 moved as one body. The undoped stacks' and crystalline oxides' values were calculated beforehand in the DFT code, with the same PAW files. A threshold shift is the vacuum step of a blank, which is the same stack with a layer of HfO₂, less this stack's.", "check_against_measurements": "This method missed its check: for six elements, differences between mean shifts were 0.32 V off, where 0.25 was allowed and predicting no change gives 0.44. That supports a large change's direction, and not its size. The other quantities are unchecked. No measured shift was compared for Ce. Measured with Y alone, in other stacks: −0.14 V for 0.1 nm of its oxide, and −0.22 V for 0.7 nm (Zheng et al., IEEE Transactions on Electron Devices, 2022).", "limits": "There is no silicon channel, gate metal or fixed charge, and the layer was put at the interface by hand. The potentials have no explicit long-range electrostatics. PET-MAD's energies favour large dipoles more than r²SCAN's do, so it probably exaggerates differences between layers. The slab's free faces can set its gap. The melt's height is fixed by an assumed volume for each oxide, which the added thickness mostly repeats.", "note": "This is one small glass. Its step scatters from glass to glass by 0.6 to 1.2 V, depending on the layer, so only the mean of many is a prediction. A state's shares are as the DFT code divides it among the atoms, and another division would give other shares.", "zero_of_the_shifts": "The blank only adds HfO₂ to HfO₂, which should shift nothing, yet its vacuum step lies 0.26 ± 0.05 V from that of the stack with no layer, for an unknown cause. So the zero of these shifts is unsure by about that much, and those from the blank were mostly more negative than the measured ones.", "threshold_shift_of_all_cells_V": {"mean": -0.413, "standard_error": 0.062, "cells": 125, "mean_from_the_stack_with_no_layer": -0.145}, "r2SCAN": {"vacuum_step_hafnia_less_silica_eV": -1.508, "slab_gap_eV": 0.774, "highest_filled_state_shares": {"Si": 0.0, "O": 0.94, "Hf": 0.06, "Ce": 0.0, "Y": 0.0}, "lowest_empty_state_shares": {"Si": 0.0, "O": 0.04, "Hf": 0.0, "Ce": 0.96, "Y": 0.0}, "threshold_shift_V": -0.186, "largest_force_left_eV_per_angstrom": 0.092, "dopants": {"Ce": {"effective_coordination_number": 5.25, "oxygen_bond_angstrom": 2.261, "share_of_its_oxygens_on_Si": 0.76, "share_of_its_oxygens_on_Hf": 0.24}, "Y": {"effective_coordination_number": 5.2, "oxygen_bond_angstrom": 2.279, "share_of_its_oxygens_on_Si": 0.59, "share_of_its_oxygens_on_Hf": 0.41}}, "Si_O_Si_bridges": 36, "oxygens_on_one_Si": 24, "O_O_bonds": 0}, "structure_from_the_learned_potentials": {"cell_angstrom": [10.5, 10.5, 30.0], "elements": "Si O O O O O Si O O O O O Si Si O Si O O O Si O O O Si O Si Si Si O O Si Si O Si Si Si O O O Si Si O Si O O Si O O O O O Si O Si O O O O Si O Si O Si O O O O O O O O O O O O O O O Hf Hf O O O O O Hf Hf Hf Hf O O O O O O O Hf O Hf Hf O Hf O Hf Hf O O O O O Hf O O O O O O Hf O O O Hf O O Hf Hf O Hf O O Hf O Hf Hf O Hf O O O O O O Hf Hf O O O O Ce O Y O Ce O Y O Y Ce O O O O Y O O Ce", "tags": "1101111100111111100001001000011101100010000010000010101010100010111001111112221212212121112122112122222122211121121221121211111222122122111222111111111111111111111111", "positions_angstrom": [[0.799, 5.072, 11.645], [1.549, 5.163, 10.197], [5.498, 1.942, 8.043], [8.906, 8.806, 20.846], [7.021, 9.846, 11.516], [3.218, 7.247, 10.735], [2.316, 6.499, 9.679], [1.944, 2.241, 17.055], [8.62, 5.064, 6.943], [3.021, 6.167, 8.249], [8.855, 0.043, 18.973], [0.963, 4.191, 15.431], [5.815, 8.844, 11.173], [2.299, 3.591, 16.23], [8.798, 7.318, 11.58], [2.331, 8.582, 15.382], [7.205, 5.594, 16.947], [2.45, 4.68, 6.04], [6.457, 4.384, 8.272], [3.416, 8.642, 6.504], [3.221, 0.674, 7.683], [8.288, 5.844, 9.453], [1.993, 8.897, 7.3], [6.089, 3.212, 7.22], [9.522, 3.024, 13.809], [8.752, 9.887, 7.565], [2.376, 6.126, 6.734], [6.188, 8.374, 8.055], [5.011, 3.895, 6.217], [3.97, 1.573, 10.159], [6.07, 6.098, 12.838], [3.98, 0.746, 11.543], [9.232, 0.253, 6.266], [8.442, 5.833, 11.055], [9.937, 3.627, 15.231], [0.744, 7.982, 7.826], [3.233, 3.182, 8.036], [9.786, 8.64, 7.738], [1.079, 7.614, 9.379], [7.53, 5.58, 8.059], [8.826, 3.444, 6.844], [0.48, 1.343, 7.883], [0.002, 1.269, 6.323], [3.533, 9.895, 5.474], [4.811, 1.321, 12.812], [3.462, 3.5, 6.436], [7.404, 2.807, 6.373], [4.726, 8.61, 7.437], [8.807, 0.345, 8.884], [3.287, 2.171, 5.529], [5.937, 7.657, 12.292], [3.953, 1.818, 8.584], [2.456, 0.658, 12.123], [2.821, 0.724, 6.076], [4.62, 5.501, 13.082], [9.991, 2.781, 5.916], [1.425, 3.83, 12.5], [9.069, 2.975, 8.386], [7.96, 9.142, 15.824], [6.768, 6.92, 7.637], [9.789, 1.638, 8.943], [0.836, 6.633, 6.896], [7.476, 5.122, 15.442], [7.237, 9.408, 7.391], [4.375, 9.666, 11.286], [10.327, 1.84, 10.441], [7.127, 9.705, 14.545], [3.229, 7.18, 5.823], [1.272, 0.677, 5.562], [9.701, 4.881, 11.442], [0.069, 9.728, 12.224], [6.028, 8.365, 9.651], [0.888, 0.4, 18.41], [8.922, 5.477, 20.79], [8.928, 1.988, 20.887], [10.048, 5.418, 24.477], [1.991, 5.424, 24.516], [7.559, 3.676, 22.708], [2.414, 1.693, 19.033], [0.843, 0.169, 24.097], [1.239, 6.41, 12.514], [10.085, 3.668, 22.52], [1.992, 8.918, 24.516], [6.335, 0.1, 18.727], [4.792, 5.43, 24.458], [10.331, 0.066, 20.307], [3.423, 8.923, 22.982], [10.207, 3.726, 20.458], [2.618, 5.622, 18.896], [3.705, 9.009, 20.897], [4.794, 1.929, 24.46], [0.866, 8.886, 20.346], [10.085, 7.17, 22.52], [4.834, 7.175, 22.5], [5.352, 0.978, 15.851], [3.86, 0.321, 18.606], [8.676, 5.426, 23.004], [8.867, 10.481, 16.186], [8.675, 1.926, 23.004], [0.843, 7.171, 24.099], [7.561, 7.178, 22.709], [6.084, 0.178, 24.092], [4.792, 8.927, 24.456], [0.287, 0.635, 16.513], [0.844, 3.67, 24.099], [2.305, 0.17, 22.698], [4.833, 3.673, 22.504], [3.832, 7.138, 18.755], [8.693, 0.803, 13.112], [7.048, 3.567, 15.177], [6.085, 3.677, 24.091], [6.202, 9.037, 20.653], [6.906, 8.838, 17.049], [7.232, 5.428, 24.521], [3.569, 1.769, 20.845], [2.307, 3.673, 22.702], [10.048, 8.926, 24.476], [7.635, 8.868, 19.239], [0.948, 9.145, 16.098], [1.994, 1.919, 24.516], [6.062, 1.881, 20.6], [6.085, 7.178, 24.089], [3.948, 5.458, 20.785], [1.011, 6.766, 18.39], [4.852, 7.394, 20.415], [5.142, 10.063, 17.138], [9.634, 2.41, 16.268], [3.424, 1.922, 22.984], [7.235, 1.929, 24.526], [7.557, 0.179, 22.71], [4.824, 3.518, 20.419], [7.232, 8.929, 24.522], [3.423, 5.425, 22.984], [4.985, 0.151, 20.407], [2.304, 7.173, 22.697], [8.675, 8.928, 23.003], [9.026, 7.286, 18.607], [0.905, 2.032, 20.322], [1.065, 5.256, 20.339], [4.832, 0.176, 22.503], [10.052, 1.92, 24.473], [10.083, 0.166, 22.517], [10.413, 7.171, 20.199], [7.764, 5.461, 18.854], [9.087, 3.795, 18.789], [3.279, 3.246, 14.984], [6.366, 4.062, 19.279], [1.237, 1.083, 14.723], [3.408, 0.989, 14.466], [2.663, 9.156, 13.902], [7.662, 1.99, 19.146], [7.056, 5.338, 11.769], [7.552, 1.57, 14.649], [9.173, 5.081, 15.469], [2.688, 5.25, 13.834], [8.936, 7.971, 15.35], [1.992, 8.618, 11.908], [8.58, 9.058, 12.73], [2.036, 6.988, 15.305], [6.898, 6.091, 14.277], [6.59, 6.948, 19.48], [2.747, 4.895, 17.02], [0.048, 6.978, 16.462], [3.593, 9.25, 16.185], [3.297, 3.55, 19.084], [0.263, 1.575, 12.482]]}, "structure_after_r2SCAN": {"cell_angstrom": [10.5, 10.5, 30.0], "elements": "Si O O O O O Si O O O O O Si Si O Si O O O Si O O O Si O Si Si Si O O Si Si O Si Si Si O O O Si Si O Si O O Si O O O O O Si O Si O O O O Si O Si O Si O O O O O O O O O O O O O O O Hf Hf O O O O O Hf Hf Hf Hf O O O O O O O Hf O Hf Hf O Hf O Hf Hf O O O O O Hf O O O O O O Hf O O O Hf O O Hf Hf O Hf O O Hf O Hf Hf O Hf O O O O O O Hf Hf O O O O Ce O Y O Ce O Y O Y Ce O O O O Y O O Ce", "tags": "1101111100111111100001001000011101100010000010000010101010100010111001111112221212212121112122112122222122211121121221121211111222122122111222111111111111111111111111", "positions_angstrom": [[0.789, 5.125, 11.66], [1.538, 5.19, 10.213], [5.498, 1.942, 8.043], [8.898, 8.872, 20.789], [6.987, 9.885, 11.501], [3.233, 7.26, 10.724], [2.323, 6.507, 9.675], [1.936, 2.281, 17.022], [8.62, 5.064, 6.943], [3.021, 6.167, 8.249], [8.867, 0.1, 18.891], [0.956, 4.213, 15.404], [5.793, 8.87, 11.164], [2.298, 3.618, 16.191], [8.764, 7.378, 11.531], [2.277, 8.659, 15.354], [7.19, 5.656, 16.918], [2.45, 4.68, 6.04], [6.457, 4.384, 8.272], [3.416, 8.642, 6.504], [3.221, 0.674, 7.683], [8.291, 5.837, 9.454], [1.993, 8.897, 7.3], [6.089, 3.212, 7.22], [9.5, 3.056, 13.828], [8.752, 9.887, 7.565], [2.376, 6.126, 6.734], [6.188, 8.374, 8.055], [5.011, 3.895, 6.217], [3.991, 1.597, 10.164], [6.053, 6.148, 12.839], [4.012, 0.791, 11.555], [9.232, 0.253, 6.266], [8.424, 5.873, 11.053], [9.917, 3.686, 15.241], [0.744, 7.982, 7.826], [3.233, 3.182, 8.036], [9.786, 8.64, 7.738], [1.088, 7.626, 9.384], [7.53, 5.58, 8.059], [8.826, 3.444, 6.844], [0.48, 1.343, 7.883], [0.002, 1.269, 6.323], [3.533, 9.895, 5.474], [4.864, 1.349, 12.821], [3.462, 3.5, 6.436], [7.404, 2.807, 6.373], [4.726, 8.61, 7.437], [8.807, 0.345, 8.884], [3.287, 2.171, 5.529], [5.897, 7.697, 12.292], [3.953, 1.818, 8.584], [2.499, 0.761, 12.162], [2.821, 0.724, 6.076], [4.612, 5.532, 13.104], [9.991, 2.781, 5.916], [1.404, 3.886, 12.525], [9.069, 2.975, 8.386], [7.927, 9.235, 15.741], [6.768, 6.92, 7.637], [9.789, 1.638, 8.943], [0.836, 6.633, 6.896], [7.471, 5.19, 15.42], [7.237, 9.408, 7.391], [4.352, 9.699, 11.291], [10.348, 1.858, 10.434], [7.099, 9.808, 14.46], [3.229, 7.18, 5.823], [1.272, 0.677, 5.562], [9.687, 4.944, 11.489], [0.108, 9.802, 12.188], [6.013, 8.375, 9.653], [0.893, 0.456, 18.378], [8.921, 5.543, 20.739], [8.928, 2.037, 20.838], [10.045, 5.474, 24.432], [1.988, 5.48, 24.471], [7.556, 3.732, 22.663], [2.416, 1.751, 19.008], [0.84, 0.224, 24.052], [1.242, 6.471, 12.51], [10.082, 3.724, 22.474], [1.989, 8.974, 24.471], [6.333, 0.159, 18.679], [4.789, 5.486, 24.413], [10.316, 0.127, 20.264], [3.42, 8.979, 22.936], [10.21, 3.786, 20.418], [2.636, 5.682, 18.837], [3.71, 9.06, 20.841], [4.791, 1.985, 24.414], [0.851, 8.946, 20.306], [10.082, 7.226, 22.475], [4.831, 7.231, 22.454], [5.3, 1.023, 15.836], [3.851, 0.378, 18.561], [8.673, 5.482, 22.959], [8.825, 10.589, 16.077], [8.672, 1.982, 22.958], [0.84, 7.227, 24.053], [7.558, 7.234, 22.663], [6.081, 0.234, 24.046], [4.79, 8.983, 24.41], [0.252, 0.704, 16.506], [0.841, 3.726, 24.053], [2.302, 0.226, 22.653], [4.83, 3.729, 22.458], [3.866, 7.183, 18.688], [8.693, 0.887, 12.988], [7.042, 3.636, 15.132], [6.082, 3.733, 24.046], [6.207, 9.102, 20.603], [6.891, 8.916, 16.968], [7.23, 5.484, 24.476], [3.557, 1.824, 20.797], [2.304, 3.729, 22.656], [10.045, 8.982, 24.43], [7.634, 8.926, 19.191], [0.899, 9.23, 16.064], [1.992, 1.975, 24.471], [6.049, 1.941, 20.553], [6.082, 7.234, 24.043], [3.935, 5.516, 20.729], [1.034, 6.823, 18.348], [4.86, 7.45, 20.371], [5.115, 10.103, 17.121], [9.61, 2.488, 16.29], [3.421, 1.978, 22.939], [7.232, 1.985, 24.481], [7.554, 0.235, 22.664], [4.814, 3.576, 20.377], [7.23, 8.985, 24.477], [3.42, 5.481, 22.938], [4.979, 0.202, 20.368], [2.301, 7.229, 22.651], [8.672, 8.984, 22.957], [9.042, 7.35, 18.538], [0.902, 2.1, 20.278], [1.067, 5.308, 20.287], [4.829, 0.232, 22.457], [10.05, 1.976, 24.427], [10.08, 0.222, 22.472], [10.42, 7.226, 20.162], [7.766, 5.514, 18.828], [9.085, 3.852, 18.748], [3.262, 3.252, 14.934], [6.373, 4.136, 19.27], [1.226, 1.139, 14.709], [3.42, 1.017, 14.458], [2.604, 9.209, 13.865], [7.649, 2.053, 19.113], [7.038, 5.383, 11.773], [7.543, 1.645, 14.525], [9.166, 5.147, 15.439], [2.674, 5.34, 13.87], [8.91, 8.065, 15.283], [1.992, 8.645, 11.855], [8.603, 9.137, 12.664], [1.998, 7.067, 15.308], [6.899, 6.172, 14.263], [6.609, 7.018, 19.443], [2.769, 4.934, 16.945], [-0.02, 7.07, 16.484], [3.541, 9.358, 16.131], [3.306, 3.602, 19.019], [0.288, 1.645, 12.48]]}, "run_times": ["melt and quench of 2 cells with the learned potential PET-MAD, 64 runs (166 atoms): 2,122 to 6,489 s each on 4 vCPUs (AMD EPYC, Intel Xeon).", "r²SCAN relaxation, 128 runs (166 atoms): 437 to 18,633 s each on 16 vCPUs (AMD EPYC, Intel Xeon).", "HSE06 single point, 4 runs (166 atoms): 492 to 839 s each on 16 vCPUs (AMD EPYC)."]}